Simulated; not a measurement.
{"formula": "LaFe2AmO6", "space_group": "Pmn2_1", "property": "magnetic ordering temperature, exchange couplings and magnons", "method": {"name": "r²SCAN linear response, with a classical Monte Carlo", "program": "The DFT code and UppASD 6.0.2", "known_error": "On insulators it came within a fifth of the measured ordering temperature for 10 of 16 in our first test, but within a quarter for only 3 of 11 in a second, where it gave 0.5 to 5 times the measured one."}, "notes": ["These values belong to the calculated collinear order, which may well not be the real one, and another order would have others.", "The spins are turned slightly, with all the electrons free to relax, and the energy is mapped on E = −Σ J e·e over pairs of unit vectors, so a positive J favours parallel spins.", "The response is on a k-mesh of 108 points, with 212 empty bands and a smearing of 0.05 eV.", "The response leaves out the U with which the crystal was relaxed.", "The Curie–Weiss temperature is much rougher than an ordering temperature, and can have the wrong sign where couplings compete.", "For Cr, Mn, Fe and Ni, r²SCAN's couplings are about 1.1 to 1.7 times too strong (judging by Alaei et al., arXiv:2504.15764). Classical spins order too low, which partly hides that in the temperature.", "The remaining notes are on the crystal's structure and ground state.", "Nearly all the compounds of Am from which the hull is built are copies of like elements' compounds, so a missing competing phase is likelier than usual.", "A partly filled 5f shell has several states in r²SCAN, and a calculation can end in one that is up to 0.1 eV per atom above the lowest, with another gap and another ranking of the magnetic orders. In our tests against measurement, r²SCAN bound trivalent americium too weakly, by about 0.8 eV for each Am atom, and tetravalent by 0.4. So it can make americium divalent where it really isn't.", "The ground state's moments on americium are the spins alone, without the orbital moments that spin–orbit coupling brings. In trivalent americium, the usual kind, the orbital moment cancels the spin, so americium may really have no moment.", "r²SCAN puts the filled 5f levels of americium too high and the empty ones too low, so the real gap may be much wider than r²SCAN's, as it was by 1.5 to 2 eV in our tests of three dioxides.", "With spin–orbit coupling a gap in r²SCAN+U is usually too narrow, so it needn't be nearer the real one than the gap without.", "r²SCAN+U can choose the wrong magnetic order, or give one to a crystal that really has none."], "caution": "Some of these results are doubtful; see the notes after them.", "structure": {"cell": {"a": 7.837, "b": 5.583, "c": 5.497}, "sites": [["La", "2a", 0, 0.2126, 0], ["Fe", "4b", 0.2499, 0.7512, 0.0063], ["Am", "2a", 0, 0.7057, 0.5111], ["O", "2a", 0, 0.2701, 0.4374], ["O", "2a", 0, 0.7711, 0.091], ["O", "4b", 0.2065, 0.9478, 0.7051], ["O", "4b", 0.2152, 0.4544, 0.8022]], "relaxed_in": "r²SCAN+U (U = 2.5 eV on Fe)", "starting_structure": "a guess, made by putting other elements into another crystal's structure, with its cell estimated from like compounds, by learned potentials and a fit to DFT's volumes"}, "values": {"curie_temperature_K": null}, "ground_state": {"method": "r²SCAN+U", "program": "dft", "energy_above_hull_meV_per_atom": 12, "magnetic_order": "ferrimagnetic"}, "notes_on_the_results": {"notes": ["Because of the f moments of Am, none of the figures below is given as a value.", "In this calculation it is an insulator, with a gap of 0.43 eV. That is judged on a k-mesh, between whose points so narrow a gap may close. Its spins are Fe 4.69 and Am 5.95 μB, with what they induce around them. Spin–orbit coupling is left out, and the functional describes the f moments of Am badly, so what follows may be far from the truth.", "The chief couplings in meV, each with the first atom's number of such neighbours and how their spins lie: Fe–Am −14.1 (1 at 3.22 Å, half opposed), −7.5 (1 at 3.36 Å, half opposed), −10.3 (1 at 3.41 Å, half opposed), −4.4 (1 at 3.61 Å, half opposed); Fe–Fe −35.4 (6 at 3.92 Å, opposed).", "All of one atom's couplings add up to: Fe +223, Am +11.0 meV. In such a sum each counts as positive where it favours this order. The model fades them out between 7 and 14 Å, and each sum is of the faded ones, though the chief couplings are given whole. In the model, parallel spins lie 167 meV per spin above this order, with the structure held.", "Cooled in UppASD, the model ends in a spiral or canted state, 1.0 meV per spin below this order. That gain is 1.3% of the cooled state's energy. In that state the Fe–Am pairs at 3.22 Å that are parallel in this order have a mean cosine of −0.08, and the Fe–Am pairs at 3.22 Å that are opposed in this order have a mean cosine of −0.09.", "In a classical Monte Carlo (UppASD) the cooled state orders at 626 K, against 864 K in mean field. That state isn't the collinear order that was calculated. Couplings from small turns may not hold so far from the calculated order, so they suggest only that turning some spins would lower it. The Curie–Weiss temperature is −621 K for these classical spins. In a ferrimagnet the Curie–Weiss temperature describes only the susceptibility far above the transition, and says little about the transition itself.", "With the same couplings, quantum spins that all had one S would have mean-field and Curie–Weiss temperatures (S + 1)/S times as large as these classical ones. But the model's moments differ in size, and if the real spins do too, no such factor holds.", "The remaining notes are on the crystal's structure and ground state.", "The lowest calculated mixture of competing phases rests on the fitted energy of Fe, with which that metal's compounds are usually off by 0.1 eV for each of its atoms, and seldom by over 0.3. Alloys and other metal-rich compounds of Fe are left out in r²SCAN+U, and one of them might lower the mixture."]}, "run_times": {"this_property": ["r²SCAN single point (20 atoms, 72 k-points, spin-polarised, light settings): 38 s on 16 vCPUs (Intel Xeon).", "r²SCAN single point with exchange couplings (20 atoms, 108 k-points, spin-polarised): 22 min on 16 vCPUs (Intel Xeon).", "UppASD, classical Heisenberg Monte Carlo temperature scan with the model's ground state (6 spins and 818 couplings per cell, supercells of some thousands of spins): 22 s on 16 vCPUs (AMD EPYC).", "Together these used 6.0 vCPU-hours."]}}